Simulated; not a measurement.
{"formula": "K3UV2Se6", "space_group": "C2/m", "property": "band gap", "method": {"name": "HSE06, without phonons or spin–orbit coupling", "program": "dft", "known_error": "We have no test on such magnets, and in our tests on four magnetic dioxides of actinides HSE06 missed the measured gap by 0.3 eV on average."}, "notes": ["The least direct gap is taken within one spin.", "HSE06's band edges were sought on its k-mesh, at points where the ground state's bands lie at or near their edges, and where its own levels pointed to a narrower gap. So a place that symmetry doesn't fix is usually taken from those bands, and is only rough.", "HSE06 can open a false gap in a magnetic chalcogenide, pnictide or intermetallic compound of V, Cr, Fe, Co or Ni that is really a metal, or make a real gap far too wide: in one of our tests three times the measured one.", "Spin–orbit coupling, which is left out, splits a partly filled f shell, and may change this gap markedly.", "Coordinates of k are in the reciprocal axes of the conventional cell.", "The remaining notes are on the crystal's structure and ground state.", "A partly filled 5f shell has several states in r²SCAN, and a calculation can end in one that is up to 0.1 eV per atom above the lowest, with another gap and another ranking of the magnetic orders.", "The ground state's moments on uranium are the spins alone, without the orbital moments that spin–orbit coupling brings. The real moments on uranium, and their order, may be quite different, or they may vanish.", "r²SCAN puts the filled 5f levels of uranium too high and the empty ones too low, so the real gap may be much wider than r²SCAN's.", "r²SCAN+rVV10 can choose the wrong magnetic order, or give one to a crystal that really has none."], "caution": "The crystal's structure or ground state is in some doubt; see the notes after the results.", "structure": {"cell": {"a": 6.821, "b": 11.811, "c": 7.878, "beta": 106.83}, "sites": [["K", "2a", 0, 0, 0], ["K", "4g", 0, 0.3367, 0], ["U", "2d", 0, 0.5, 0.5], ["V", "4h", 0, 0.1669, 0.5], ["Se", "4i", 0.2144, 0, 0.6944], ["Se", "8j", 0.2404, 0.3249, 0.6956]], "relaxed_in": "r²SCAN+rVV10", "starting_structure": "a calculated one from the Alexandria database"}, "values": {"band_gap_eV": 1.34, "gap_type": "indirect", "valence_top_at": "near k = (0, 0.42, 0.5)", "conduction_bottom_at": "near k = (0, 0.67, 0)", "least_direct_gap_eV": 1.41, "least_direct_gap_at": "near k = (0.38, 0.03, 0.02)", "band_gap_with_spin_orbit_eV": null}, "ground_state": {"method": "r²SCAN+rVV10", "program": "dft", "energy_above_hull_meV_per_atom": 0, "band_gap_eV": 0.61, "band_gap_with_spin_orbit_eV": 0.57, "magnetic_order": "ferromagnetic", "kind_of_order_is_decided_in_this_method": false}, "notes_on_the_results": {"notes": ["Both edges belong to the majority spin.", "HSE06 with spin–orbit coupling isn't set up here for magnets. The change that the coupling makes in r²SCAN+rVV10 would leave a gap of 1.31 eV, but what it does to this partly filled shell there needn't hold in HSE06.", "The remaining notes are on the crystal's structure and ground state.", "The magnetic order is undecided, since an order that lay near or below parallel spins in rougher runs has no final run on this structure."]}, "run_times": {"this_property": ["HSE06 single point with band energies, 2 runs (12 atoms, 3×3×3 k-mesh, bands at 14 k-points, spin-polarised): 12 to 19 min each on 16 vCPUs (Intel Xeon).", "PBEsol+U single point, 2 runs (12 atoms, 12 k-points, spin-polarised): 23 s to 3.4 min each on 4 vCPUs (Intel Xeon).", "PBEsol+U search for the lowest filling of the orbitals (12 atoms, 12 k-points, spin-polarised, light settings): 4.3 min on 4 vCPUs (Intel Xeon).", "Together these used 8.8 vCPU-hours."]}}